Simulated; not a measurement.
{"formula": "Nb2V2C3", "space_group": "C2/m", "property": "Raman spectrum", "method": {"name": "harmonic modes at Γ, from force constants by perturbation theory in r²SCAN", "program": "The DFT code, with our own scripts for the modes and their symmetries", "known_error": "In our tests on 8 metals, half of 23 measured Raman lines were met within 2.1%, but three were 13 to 15% off."}, "notes": ["Only a few kinds of bond are examined in naming a mode's motion, so it may also stretch others.", "The lines' areas aren't calculated.", "The k-points can move a metal's low modes far: in our tests a denser mesh raised one by half in one metal, and made a large imaginary one real in another."], "caution": "Some of these results are doubtful; see the notes after them.", "values": {"lines_allowed_by_symmetry": 9, "strongest_line_cm-1": null, "strongest_line_percent_of_area": null, "strongest_line_efficiency_1e-9_per_cm_per_sr": null, "total_efficiency_1e-9_per_cm_per_sr": null, "lines": [{"frequency_cm-1": 184, "symmetry": "Bg", "kinetic_energy_and_motion": "Nb 99%"}, {"frequency_cm-1": 186, "symmetry": "Ag", "kinetic_energy_and_motion": "Nb 90%"}, {"frequency_cm-1": 221, "symmetry": "Ag", "kinetic_energy_and_motion": "Nb 69%, V 29%"}, {"frequency_cm-1": 276, "symmetry": "Bg", "kinetic_energy_and_motion": "V 96%"}, {"frequency_cm-1": 279, "symmetry": "Ag", "kinetic_energy_and_motion": "V 62%, Nb 33%"}, {"frequency_cm-1": 368, "symmetry": "Ag", "kinetic_energy_and_motion": "V 91%"}, {"frequency_cm-1": 613, "symmetry": "Bg", "kinetic_energy_and_motion": "C 96%; stretches V–C and Nb–C"}, {"frequency_cm-1": 621, "symmetry": "Ag", "kinetic_energy_and_motion": "C 93%; stretches Nb–C and V–C"}, {"frequency_cm-1": 687, "symmetry": "Ag", "kinetic_energy_and_motion": "C 97%; stretches V–C and Nb–C"}], "optical_modes_by_where_symmetry_allows_them": {"Raman": "6Ag + 3Bg", "infrared": "3Au + 6Bu"}}, "structure": {"cell": {"a": 10.388, "b": 3.073, "c": 5.219, "beta": 106.64}, "sites": [["Nb", "4i", 0.3832, 0, 0.1432], ["V", "4i", 0.1475, 0, 0.3489], ["C", "2a", 0, 0, 0], ["C", "4i", 0.2477, 0, 0.7442]], "relaxed_in": "r²SCAN", "starting_structure": "a calculated one from the Alexandria database"}, "ground_state": {"method": "r²SCAN", "program": "dft", "energy_above_hull_meV_per_atom": 6, "magnetic_order": "none"}, "notes_on_the_results": {"notes": ["In r²SCAN the crystal has no gap, so any laser would be in resonance.", "A separate calculation of its harmonic spectrum, by frozen waves, found no imaginary mode at its own wavevectors."]}, "run_times": {"this_property": ["r²SCAN DFPT Γ-point phonons with their ground state (7 atoms, 1,152 k-points): 13 min on 16 vCPUs (Intel Xeon)."]}}